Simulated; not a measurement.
{"material": "amorphous Si₂Y₂O₇ on 4H-SiC", "family": "amorphous insulators on GaN and silicon carbide", "design": {"channel": "4H-SiC", "host": "Y", "guest": "Si", "share": 0.5, "nitrogen": 0}, "what": "band alignment of amorphous Si₂Y₂O₇ on 4H-SiC(0001)", "method": "The line-up is the mean of 10 stacks in r²SCAN, and the insulator's edges are the median of 6 vibrating cells in dielectric-dependent PBE0. All were quenched with the learned potential PET-MAD. The channel's edges are HSE06's, with spin–orbit coupling. The code is our DFT code, but for the channel's lattice and spin–orbit shift and the permittivity, which are VASP's. The interfaces are abrupt, with no interlayer. A stack has a gap if r²SCAN gives it over 0.3 eV at its one k-point. The others are averaged in, and the barriers are unsound if they are the majority. The optical permittivity is from r²SCAN in VASP.", "check_against_measurements": {"summary": "Barriers for holes were compared with 18 photoemission values from three groups, mostly of simple oxides on GaN. A change of insulator within one group's values was 0.63 eV off, against 1.03 eV for predicting no change, but among the metal oxides alone it was hardly better than predicting no change. Barriers for electrons failed the same check (1.6 eV off, no better than no change), and oxynitrides, the interface's own dipole and the other properties are unchecked.", "properties": {"barrier for holes": {"bar": "missed, with an error in a change of 0.63 eV, where 0.5 was allowed and predicting no change gives 1.03", "least_change_taken_as_resolved": "0.65 eV"}}, "failed": {"barrier for electrons": "an error in a change of 1.63 eV, against a bar of 0.50 and 1.60 for predicting no change"}}, "known_limit": "Against 12 measured cases on GaN and SiC, ten of this method's conduction edges were within about 0.8 eV, as often high as low. MgO's was about 3 eV too low, and that of an oxide of Al and Ti 1.5 eV too high. So a change in the barrier for electrons between insulators was no better than predicting none.", "caveats": ["By our own rule, a cell is partly crystallised if its cations' strongest Bragg peak is over half a perfect crystal's. Glassy ones have 0.15 to 0.4 of it, and some lie between.", "The hybrid's gaps of these glasses can miss those of real films by about 2 eV either way. Silica's is 9.9 eV against a measured 8.9 (Afanas'ev and Stesmans, 2000), and MgO's barriers on GaN are 2.3 eV for holes and 0.1 for electrons, against a measured 1.2 and 2.8 (Supardan and colleagues, 2019)."], "against_photoemission": "This very pair wasn't compared. In the check's SiO₂ on 4H-SiC, the insulator's conduction edge over the channel's valence edge is 0.13 eV above one group's measured value, and the barrier for holes is 0.88 eV above one group's measured value. This design may miss by another amount.", "percent_of_stacks_with_a_gap": 100.0, "channel_gap_ev": 3.137, "values": {"electron_barrier_ev": 1.427, "hole_barrier_ev": 2.73, "insulator_gap_ev": 7.294, "density_g_cm3": 3.715, "optical_permittivity": 2.924}, "standard_errors_of_sampling": {"electron_barrier_ev": 0.166, "hole_barrier_ev": 0.176, "insulator_gap_ev": 0.095, "density_g_cm3": 0.032, "optical_permittivity": 0.026}, "partly_crystallised_but_counted_with_the_rest": {"stacks": "0 of 10", "cells_of_the_glass": "0 of 6"}, "definitions": "The barrier for holes is the channel's valence edge less the insulator's, and that for electrons is the insulator's conduction edge less the channel's. By our own rule, the glass's valence edge passes over one filled level for every 20 anions, which in oxides usually puts it 0.2 to 0.7 eV under the highest, and with nitrogen can put it further. Its conduction edge passes over up to as many empty levels that are spread over fewer than ten atoms.", "run_times": ["r²SCAN and HSE06 on the channel's crystal in our DFT code (8 atoms): 8 s on 16 vCPUs (Intel Xeon).", "melt, quench and vibrations of the glass with PET-MAD, 6 runs (110 atoms): 1,613 to 2,934 s each on 4 vCPUs (AMD EPYC).", "r²SCAN relaxation of the glass in our DFT code, 6 runs (110 atoms): 93 to 789 s each on 16 vCPUs (AMD EPYC, Intel Xeon).", "levels of the glass in our DFT code, once with HSE06 and twice with dielectric-dependent PBE0, 6 runs (110 atoms): 239 to 396 s each on 16 vCPUs (AMD EPYC, Intel Xeon).", "melt and quench of the insulator on the channel with PET-MAD, 10 runs (279 atoms): 650 to 1,751 s each on 16 vCPUs (AMD EPYC, Intel Xeon).", "r²SCAN relaxation of the stack in our DFT code, 10 runs (375 atoms): 175 to 555 s each on 16 vCPUs (AMD EPYC, Intel Xeon)."]}